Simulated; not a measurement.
{"formula": "Ba2Cu2O3", "space_group": "C2/m", "property": "Seebeck coefficient against doping and temperature", "of": {"carriers": "electrons"}, "method": {"name": "Boltzmann equation at a constant relaxation time, on r²SCAN's bands with spin–orbit coupling", "program": "The DFT code and BoltzTraP2 26.3.1"}, "notes": ["BoltzTraP2 interpolated the bands from 257 k-points that symmetry leaves distinct, and misses further points near the edges by about 1 meV.", "Each mass is that of one parabolic band with as many electrons and the same conductivity or Seebeck coefficient.", "The values without an axis are for grains of all orientations side by side. In so low a symmetry the axes are the conductivity's principal ones, which are found anew at each doping and temperature.", "While one sign of carrier conducts, the coefficient depends on how the relaxation time changes with energy, and not on its length. The second set of values has scattering in proportion to the density of states, which in doped crystals missed measurements by more, nearly always falling short, and sometimes had the wrong sign.", "Doping only moves the Fermi level in the static crystal's bands, which is crude at 10²¹ per cm³. Phonon drag and polarons are left out, and whether the crystal can be so doped or so heated isn't calculated.", "The remaining notes are on the crystal's structure and ground state.", "r²SCAN binds monovalent Cu in oxides too weakly against divalent Cu and the metal, by about 0.1 eV for each Cu atom in our test against measurement. So it makes Cu₂O unstable against CuO and Cu, though the real one is stable.", "r²SCAN puts Cu's and Ag's filled d levels too high, so such a compound's gap is typically 0.8 to 1.5 eV too narrow, and can close."], "caution": "Some of these results are doubtful; see the notes after them.", "values": {"net_doping_per_cm3": [1e+18, 1e+19, 1e+20, 1e+21], "seebeck_coefficient_microvolt_per_K": {"300 K": [-505, -310, -137, -79], "600 K": [-634, -437, -254, -136], "900 K": [-725, -527, -335, -174]}, "seebeck_coefficient_with_scattering_by_density_of_states_microvolt_per_K": {"300 K": [-445, -252, -86, 31], "600 K": [-543, -346, -159, -21], "900 K": [-615, -417, -225, -68]}, "seebeck_coefficient_by_axis_microvolt_per_K": {"best conducting": {"300 K": [-511, -315, -144, -70], "600 K": [-636, -440, -254, -127], "900 K": [-722, -524, -332, -168]}, "second": {"300 K": [-496, -300, -127, -126], "600 K": [-647, -450, -273, -174], "900 K": [-752, -555, -364, -200]}, "third": {"300 K": [-498, -303, -129, -56], "600 K": [-611, -414, -228, -104], "900 K": [-694, -496, -304, -147]}}, "conductivity_over_relaxation_time_1e18_per_ohm_m_s": {"300 K": [0.028, 0.28, 2.6, 18], "600 K": [0.023, 0.23, 2.2, 16], "900 K": [0.018, 0.18, 1.7, 14]}, "conductivity_over_relaxation_time_by_axis_1e18_per_ohm_m_s": {"best conducting": {"300 K": [0.048, 0.48, 4.7, 35], "600 K": [0.042, 0.42, 4.0, 30], "900 K": [0.033, 0.32, 3.2, 26]}, "second": {"300 K": [0.018, 0.18, 1.6, 11], "600 K": [0.015, 0.15, 1.4, 12], "900 K": [0.013, 0.13, 1.3, 12]}, "third": {"300 K": [0.017, 0.16, 1.5, 8.1], "600 K": [0.012, 0.12, 1.1, 6.8], "900 K": [0.0084, 0.084, 0.8, 5.7]}}, "fermi_level_above_the_conduction_band_bottom_eV": {"300 K": [-0.09, -0.02, 0.06, 0.22], "600 K": [-0.24, -0.12, 0.01, 0.18], "900 K": [-0.43, -0.25, -0.07, 0.14]}, "conductivity_mass_in_electron_masses": {"300 K": [1.0, 1.0, 1.1, 1.6], "600 K": [1.2, 1.2, 1.3, 1.7], "900 K": [1.6, 1.6, 1.6, 2.0]}, "seebeck_mass_in_electron_masses": {"300 K": [1.1, 1.1, 1.2, 2.8], "600 K": [1.5, 1.5, 1.6, 2.7], "900 K": [2.0, 2.0, 2.1, 2.5]}, "highest_power_factor_over_relaxation_time_1e10_W_per_m_K2_s": {"300 K": 11, "600 K": 30, "900 K": 44}, "doping_at_that_power_factor_per_cm3": {"300 K": 1e+21, "600 K": 1e+21, "900 K": 1e+21}, "seebeck_coefficient_at_that_power_factor_microvolt_per_K": {"300 K": -79, "600 K": -136, "900 K": -174}, "with_a_coefficient_of_at_least_100_microvolt_per_K": {"highest_power_factor_over_relaxation_time_1e10_W_per_m_K2_s": {"300 K": 5.1}, "doping_at_that_power_factor_per_cm3": {"300 K": 2e+20}, "seebeck_coefficient_at_that_power_factor_microvolt_per_K": {"300 K": -101}}, "gap_of_these_bands_eV": 2.13}, "structure": {"cell": {"a": 13.34, "b": 4.073, "c": 5.584, "beta": 103.07}, "sites": [["Ba", "4i", 0.3659, 0, 0.7061], ["Cu", "4i", 0.0839, 0, 0.7866], ["O", "2a", 0, 0, 0], ["O", "4i", 0.17, 0, 0.59]], "relaxed_in": "r²SCAN", "starting_structure": "a calculated one from the Alexandria database"}, "ground_state": {"method": "r²SCAN", "program": "dft", "energy_above_hull_meV_per_atom": 41, "magnetic_order": "none"}, "notes_on_the_results": {"notes": ["The bands have a gap of 2.13 eV, against a gap of 2.17 eV without spin–orbit coupling.", "Within 0.3 eV of their bottom, the conduction bands have minima at Γ (one valley) and at the zone-boundary point k = (0.5, 0.5, 0) (2 valleys, 0.24 eV higher). Here k is in the reciprocal axes of the conventional cell. Valleys with a barrier of under 15 meV between them count as one.", "The highest power factor is sought among the dopings of 10¹⁷ to 10²¹ per cm³ that give the coefficient the carriers' own sign, and leave the Fermi level within 0.5 eV of the gap. At 300, 600 and 900 K it is still rising at one of those limits. At 300 K its coefficient is under 100 μV/K in size, so the carriers' own conduction of heat would leave a poor thermoelectric."], "on_the_method": {"known_error": "In our only tests with gaps over 1 eV in r²SCAN, on three oxides and TiCoSb, whose gaps reach 2.2 eV, it fell short of all 14 measured coefficients, typically by a third."}}, "run_times": {"this_property": ["r²SCAN+SOC single point with band energies, 3 runs (7 atoms, 72 k-points): from 8 s (bands at 36 k-points) to 20 s (bands at 181 k-points) on 16 vCPUs (AMD EPYC), summing to 42 s.", "BoltzTraP2, band interpolation and Boltzmann transport (7 atoms, 8 bands, 257 irreducible k-points): 6 s on 4 vCPUs (Intel Xeon).", "BoltzTraP2, band interpolation and search for valleys (7 atoms, 8 bands, 257 irreducible k-points): 3 s on 4 vCPUs (Intel Xeon).", "Together these used 12 vCPU-minutes."]}}